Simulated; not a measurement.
{"material": "amorphous SiO₂/largely crystalline HfO₂ with an oxide layer of 75% Tb and 25% Y", "family": "dipole layers between amorphous silica and largely crystalline hafnia", "design": {"dopant": "Tb", "codopant": "Y", "share": 25}, "added_cations_1e14_per_cm2": {"Tb": 5.44, "Y": 1.81}, "method": "Learned potentials made this structure. NEP89 quenched the two films, and PET-MAD relaxed them, and then, with every mass set to 25 u, melted the middle of the stack at 5000 K, held it at 3200 K for 4.5 ps, cooled it to 1400 K in 9 ps and then to 100 K, and relaxed it. r²SCAN in our DFT code at 500 eV (PAW, Γ point, dipole correction) then relaxed it for up to 12 steps, towards 0.12 eV/Å. Atoms tagged 0 stayed where the potentials put them, and those tagged 2 moved as one body. The undoped stacks' and crystalline oxides' values were calculated beforehand in our DFT code, with the same PAW files. A threshold shift is the vacuum step of a blank, which is the same stack with a layer of HfO₂, less this stack's. The learned potential is poor for open 4f shells, so it melted Y in place of Tb, and only the DFT relaxation tells the two apart. There Tb is trivalent, with its 4f electrons held in the core, so their levels are left out of the gap.", "check_against_measurements": "This method missed its check: for six elements, differences between mean shifts were 0.32 V off, where 0.25 was allowed and predicting no change gives 0.44. That supports a large change's direction, and not its size. The other quantities are unchecked. No measured shift was compared for Tb. Measured with Y alone, in other stacks: −0.14 V for 0.1 nm of its oxide, and −0.22 V for 0.7 nm (Zheng et al., IEEE Transactions on Electron Devices, 2022).", "limits": "There is no silicon channel, gate metal or fixed charge, and the layer was put at the interface by hand. The potentials have no explicit long-range electrostatics. PET-MAD's energies favour large dipoles more than r²SCAN's do, so it probably exaggerates differences between layers. The slab's free faces can set its gap. The melt's height is fixed by an assumed volume for each oxide, which the added thickness mostly repeats.", "note": "This is one small glass. Its step scatters from glass to glass by 0.6 to 1.2 V, depending on the layer, so only the mean of many is a prediction. A state's shares are as our DFT code divides it among the atoms, and another division would give other shares.", "caution": "Some of these results are doubtful; see the notes after them.", "zero_of_the_shifts": "The blank only adds HfO₂ to HfO₂, which should shift nothing, yet its vacuum step lies 0.26 ± 0.05 V from that of the stack with no layer, for an unknown cause. So the zero of these shifts is unsure by about that much, and those from the blank were mostly more negative than the measured ones.", "threshold_shift_of_all_cells_V": {"mean": -0.45, "standard_error": 0.07, "cells": 126, "mean_from_the_stack_with_no_layer": -0.193}, "r2SCAN": {"vacuum_step_hafnia_less_silica_eV": -0.821, "slab_gap_eV": 4.415, "highest_filled_state_shares": {"O": 0.95, "Si": 0.0, "Hf": 0.05, "Tb": 0.0, "Y": 0.0}, "lowest_empty_state_shares": {"O": 0.48, "Si": 0.01, "Hf": 0.47, "Tb": 0.03, "Y": 0.01}, "threshold_shift_V": -0.468, "largest_force_left_eV_per_angstrom": 0.081, "dopants": {"Tb": {"effective_coordination_number": 5.14, "oxygen_bond_angstrom": 2.275, "share_of_its_oxygens_on_Si": 0.62, "share_of_its_oxygens_on_Hf": 0.46}, "Y": {"effective_coordination_number": 4.39, "oxygen_bond_angstrom": 2.24, "share_of_its_oxygens_on_Si": 0.89, "share_of_its_oxygens_on_Hf": 0.11}}, "Si_O_Si_bridges": 37, "oxygens_on_one_Si": 22, "O_O_bonds": 0}, "structure_from_the_learned_potentials": {"cell_angstrom": [10.5, 10.5, 29.0], "elements": "O O O Si O Si Si Si Si O O O Si O O Si O O Si O Si O O Si O Si O Si O Si O O O O O Si O O Si O Si O O O O O O Si O O O O O O O Si O Si Si Si Si O Si O O O O O Si O O O O Hf O Hf Hf O O O O O O O O O Hf Hf O O O Hf O Hf O O O O Hf O Hf O O O Hf O Hf Hf O O O O Hf Hf Hf O Hf Hf O Hf O O O Hf Hf Hf O O O Hf O Hf O O O O O O O O Hf O O O O O O Tb O O O Y O Tb O O O O Tb Tb Tb Y O Tb", "tags": "10100111100101111100001100001000111111010101001000010001111010110101010022122122122221112121112222212211211121221221111211112212122111212111122211111111111111111111", "positions_angstrom": [[3.135, 5.665, 9.598], [8.64, 5.703, 7.437], [1.211, 8.586, 10.073], [5.654, 4.928, 6.627], [6.681, 10.021, 8.737], [6.089, 0.993, 9.038], [1.788, 3.942, 11.872], [5.19, 6.628, 13.179], [1.794, 4.941, 9.143], [6.353, 4.644, 8.074], [8.553, 8.902, 7.319], [3.834, 10.193, 12.227], [1.719, 0.686, 8.418], [8.601, 2.658, 12.142], [8.42, 8.201, 12.507], [0.274, 9.928, 10.43], [4.855, 0.647, 10.072], [7.612, 7.654, 15.644], [2.967, 1.622, 5.849], [2.766, 3.223, 5.538], [8.082, 9.222, 8.816], [2.188, 3.916, 7.907], [7.679, 7.938, 9.836], [4.697, 9.728, 10.937], [8.873, 7.211, 5.29], [7.969, 4.474, 8.284], [9.904, 9.843, 5.278], [2.728, 4.519, 6.492], [1.312, 5.145, 12.861], [0.227, 0.651, 5.819], [0.451, 7.987, 6.66], [4.494, 1.259, 5.356], [0.12, 5.977, 15.13], [9.336, 9.884, 9.626], [8.278, 4.254, 9.85], [2.637, 8.482, 9.215], [1.024, 0.833, 9.876], [6.374, 6.706, 11.954], [8.563, 2.838, 5.896], [2.706, 9.941, 8.632], [8.208, 5.837, 5.866], [7.145, 1.899, 9.876], [2.876, 1.287, 7.443], [7.895, 4.981, 15.465], [8.455, 3.114, 7.51], [5.592, 3.574, 5.762], [1.11, 4.171, 10.398], [9.53, 8.482, 6.106], [0.432, 0.506, 7.435], [6.58, 5.996, 5.819], [1.726, 0.815, 5.157], [3.998, 8.459, 10.15], [4.114, 5.325, 6.753], [0.811, 6.047, 8.446], [7.326, 1.817, 5.481], [7.254, 8.056, 11.437], [2.892, 1.446, 16.755], [7.331, 6.166, 16.353], [2.26, 1.876, 15.349], [1.43, 6.865, 7.194], [7.648, 3.095, 10.871], [1.761, 5.754, 6.043], [1.434, 6.131, 14.156], [1.441, 2.488, 12.49], [8.563, 4.352, 5.21], [3.866, 6.517, 12.318], [5.712, 1.647, 7.594], [2.512, 0.654, 14.291], [5.797, 2.002, 6.024], [0.094, 10.126, 12.006], [2.737, 7.598, 7.824], [9.898, 2.016, 5.515], [8.165, 3.079, 22.03], [9.639, 10.078, 23.414], [2.743, 5.791, 15.066], [9.64, 3.078, 23.414], [1.801, 8.328, 22.311], [5.627, 6.224, 16.496], [0.434, 4.826, 23.782], [2.914, 6.578, 22.027], [9.545, 0.858, 18.94], [5.635, 6.58, 21.833], [8.493, 1.329, 23.843], [3.242, 4.828, 23.841], [8.163, 6.581, 22.03], [0.631, 2.749, 17.883], [6.295, 2.825, 18.939], [3.681, 4.776, 19.258], [0.434, 8.328, 23.785], [0.674, 2.243, 15.283], [5.634, 10.078, 21.833], [2.772, 1.239, 18.695], [4.114, 6.848, 18.98], [0.366, 6.687, 19.707], [0.388, 3.077, 21.826], [5.683, 1.328, 23.79], [2.917, 3.078, 22.026], [8.494, 8.33, 23.843], [4.388, 3.077, 23.417], [3.076, 4.613, 17.393], [7.052, 1.329, 22.318], [3.241, 1.329, 23.84], [6.814, 8.379, 20.236], [9.668, 8.241, 19.531], [7.053, 4.829, 22.316], [9.884, 10.214, 14.968], [2.817, 8.351, 18.238], [5.904, 10.104, 19.538], [0.385, 10.077, 21.827], [6.187, 0.972, 17.897], [0.386, 6.578, 21.828], [8.495, 4.831, 23.842], [6.196, 1.576, 15.911], [7.05, 8.329, 22.32], [1.804, 4.826, 22.311], [1.406, 1.34, 20.173], [5.631, 8.471, 16.026], [0.181, 9.926, 19.729], [1.983, 4.996, 20.206], [4.385, 10.078, 23.417], [5.779, 4.827, 19.548], [5.687, 10.268, 15.326], [4.062, 2.715, 19.242], [6.19, 6.853, 19.084], [1.802, 1.328, 22.31], [9.639, 6.578, 23.414], [8.218, 3.17, 18.932], [5.683, 4.827, 23.787], [3.914, 10.12, 19.17], [4.386, 6.577, 23.417], [5.638, 3.077, 21.832], [4.318, 4.627, 15.73], [6.718, 1.3, 20.257], [3.557, 8.566, 16.353], [3.241, 8.328, 23.839], [1.735, 8.304, 20.171], [0.434, 1.329, 23.782], [5.587, 3.352, 16.856], [10.195, 4.944, 18.971], [5.629, 2.381, 14.123], [10.086, 2.913, 19.534], [2.913, 10.078, 22.027], [8.162, 10.079, 22.03], [5.682, 8.328, 23.792], [5.472, 5.241, 14.01], [1.325, 7.736, 13.784], [8.078, 1.977, 15.48], [9.793, 1.156, 16.656], [1.456, 10.0, 18.14], [3.19, 3.111, 14.811], [3.422, 3.775, 11.701], [10.268, 1.303, 13.25], [5.076, 7.936, 14.097], [7.256, 3.751, 13.786], [6.162, 9.275, 11.462], [1.399, 6.905, 17.947], [6.373, 3.796, 11.591], [5.919, 8.643, 17.997], [3.063, 9.022, 14.029], [0.858, 4.914, 16.98], [4.762, 5.27, 10.781], [9.539, 8.189, 14.311], [7.712, 6.277, 17.931], [3.81, 1.914, 12.85]]}, "structure_after_r2SCAN": {"cell_angstrom": [10.5, 10.5, 29.0], "elements": "O O O Si O Si Si Si Si O O O Si O O Si O O Si O Si O O Si O Si O Si O Si O O O O O Si O O Si O Si O O O O O O Si O O O O O O O Si O Si Si Si Si O Si O O O O O Si O O O O Hf O Hf Hf O O O O O O O O O Hf Hf O O O Hf O Hf O O O O Hf O Hf O O O Hf O Hf Hf O O O O Hf Hf Hf O Hf Hf O Hf O O O Hf Hf Hf O O O Hf O Hf O O O O O O O O Hf O O O O O O Tb O O O Y O Tb O O O O Tb Tb Tb Y O Tb", "tags": "10100111100101111100001100001000111111010101001000010001111010110101010022122122122221112121112222212211211121221221111211112212122111212111122211111111111111111111", "positions_angstrom": [[3.092, 5.689, 9.558], [8.64, 5.703, 7.437], [1.22, 8.572, 10.061], [5.654, 4.928, 6.627], [6.681, 10.021, 8.737], [6.101, 0.996, 9.026], [1.74, 3.921, 11.762], [5.056, 6.666, 13.061], [1.772, 4.938, 9.121], [6.353, 4.644, 8.074], [8.553, 8.902, 7.319], [3.758, 10.196, 12.119], [1.719, 0.686, 8.418], [8.585, 2.692, 12.109], [8.369, 8.201, 12.418], [0.28, 9.905, 10.417], [4.853, 0.68, 10.047], [7.394, 7.781, 15.516], [2.967, 1.622, 5.849], [2.766, 3.223, 5.538], [8.082, 9.222, 8.816], [2.188, 3.916, 7.907], [7.645, 7.925, 9.787], [4.68, 9.742, 10.882], [8.873, 7.211, 5.29], [7.969, 4.474, 8.284], [9.904, 9.843, 5.278], [2.728, 4.519, 6.492], [1.223, 5.131, 12.71], [0.227, 0.651, 5.819], [0.451, 7.987, 6.66], [4.494, 1.259, 5.356], [-0.059, 6.014, 14.894], [9.334, 9.87, 9.628], [8.278, 4.272, 9.846], [2.643, 8.474, 9.206], [1.024, 0.818, 9.872], [6.287, 6.748, 11.886], [8.563, 2.838, 5.896], [2.703, 9.939, 8.627], [8.208, 5.837, 5.866], [7.169, 1.896, 9.848], [2.876, 1.287, 7.443], [7.761, 5.12, 15.465], [8.455, 3.114, 7.51], [5.592, 3.574, 5.762], [1.04, 4.134, 10.306], [9.53, 8.482, 6.106], [0.432, 0.506, 7.435], [6.58, 5.996, 5.819], [1.726, 0.815, 5.157], [4.034, 8.455, 10.092], [4.114, 5.325, 6.753], [0.811, 6.047, 8.446], [7.326, 1.817, 5.481], [7.192, 8.064, 11.37], [2.76, 1.614, 16.554], [7.131, 6.321, 16.284], [2.162, 2.015, 15.13], [1.43, 6.865, 7.194], [7.636, 3.105, 10.843], [1.761, 5.754, 6.043], [1.279, 6.167, 13.952], [1.401, 2.476, 12.372], [8.563, 4.352, 5.21], [3.779, 6.458, 12.161], [5.712, 1.647, 7.594], [2.42, 0.758, 14.127], [5.797, 2.002, 6.024], [0.105, 10.101, 11.987], [2.737, 7.598, 7.824], [9.898, 2.016, 5.515], [7.762, 3.296, 21.786], [9.236, 10.296, 23.171], [2.564, 5.896, 14.907], [9.238, 3.296, 23.171], [1.399, 8.545, 22.068], [5.422, 6.364, 16.406], [0.032, 5.044, 23.538], [2.512, 6.795, 21.783], [9.235, 1.072, 18.721], [5.233, 6.797, 21.589], [8.091, 1.547, 23.599], [2.84, 5.046, 23.597], [7.76, 6.799, 21.787], [0.526, 2.866, 17.758], [6.011, 3.016, 18.727], [3.383, 4.963, 19.113], [0.031, 8.546, 23.541], [0.574, 2.372, 15.099], [5.232, 10.296, 21.59], [2.406, 1.503, 18.467], [3.759, 7.043, 18.777], [0.02, 6.878, 19.428], [-0.015, 3.295, 21.583], [5.28, 1.545, 23.546], [2.514, 3.296, 21.782], [8.091, 8.548, 23.6], [3.986, 3.294, 23.173], [2.887, 4.779, 17.228], [6.649, 1.547, 22.075], [2.839, 1.546, 23.596], [6.453, 8.611, 20.016], [9.343, 8.44, 19.234], [6.651, 5.047, 22.073], [9.836, 10.259, 14.821], [2.514, 8.56, 18.002], [5.511, 10.31, 19.317], [-0.017, 10.294, 21.584], [5.906, 1.114, 17.709], [-0.017, 6.796, 21.584], [8.092, 5.048, 23.598], [6.092, 1.652, 15.751], [6.647, 8.547, 22.076], [1.401, 5.044, 22.068], [1.042, 1.528, 19.971], [5.407, 8.597, 15.832], [-0.157, 10.114, 19.494], [1.633, 5.208, 19.962], [3.983, 10.295, 23.174], [5.475, 5.016, 19.349], [5.572, 10.37, 15.109], [3.743, 2.901, 19.046], [5.85, 7.058, 18.9], [1.4, 1.546, 22.067], [9.236, 6.796, 23.17], [7.926, 3.362, 18.774], [5.28, 5.045, 23.543], [3.522, 10.327, 18.918], [3.984, 6.794, 23.173], [5.235, 3.295, 21.589], [4.154, 4.747, 15.591], [6.349, 1.496, 20.036], [3.301, 8.728, 16.128], [2.838, 8.546, 23.595], [1.374, 8.519, 19.912], [0.031, 1.547, 23.538], [5.413, 3.458, 16.649], [9.916, 5.099, 18.697], [5.572, 2.464, 13.973], [9.812, 3.097, 19.335], [2.511, 10.296, 21.784], [7.76, 10.297, 21.787], [5.279, 8.546, 23.548], [5.384, 5.325, 13.938], [1.139, 7.75, 13.549], [7.982, 2.062, 15.356], [9.754, 1.202, 16.499], [1.069, 10.234, 17.846], [3.11, 3.229, 14.591], [3.37, 3.766, 11.546], [10.204, 1.338, 13.137], [4.847, 7.991, 13.936], [7.229, 3.841, 13.755], [6.148, 9.32, 11.422], [1.084, 7.107, 17.688], [6.338, 3.776, 11.534], [5.552, 8.825, 17.796], [2.817, 9.095, 13.864], [0.683, 5.04, 16.777], [4.769, 5.247, 10.666], [9.434, 8.229, 14.224], [7.462, 6.511, 17.861], [3.819, 1.933, 12.697]]}, "notes_on_the_results": {"known_limit": "Where our DFT code holds a lanthanide's 4f shell in the core, it uses pslibrary's PAW files with an added f projector. That projector was set by agreement with VASP, so a repeat in VASP isn't wholly independent. "}, "run_times": ["melt and quench of 2 cells with the learned potential PET-MAD, 64 runs (164 atoms): 2,499 to 4,549 s each on 4 vCPUs (AMD EPYC, Intel Xeon).", "r²SCAN relaxation in our DFT code, 127 runs (164 atoms): 147 to 1,082 s each on 16 vCPUs (AMD EPYC, Intel Xeon).", "HSE06 single point in our DFT code, 4 runs (164 atoms): 562 to 1,181 s each on 16 vCPUs (AMD EPYC, Intel Xeon)."]}